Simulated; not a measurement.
{"step": "TiI4* → TiI3* + I*", "covered_by": "H*, 12 in the cell, or 8.8 a nm²", "face": "γ-TiAl(110)", "about": "Part of a network of reactions for the thermal atomic layer deposition of TiAl on itself. The slab was cut from the crystal at rev-vdW-DF2's lattice (a = 2.808, c = 4.064 Å), and is 8.4 Å thick, with its lowest 57% of atoms held and Al outermost. Its indices are those of the usual four-atom cell, whose a is √2 times that one. In rev-vdW-DF2 it had the lowest surface energy, by only 1 to 3%, of 8 endings of 5 low-index faces that aren't polar, each in its smallest cell, at chemical potentials midway between those of the film's equilibria with its two neighbouring solids. In rev-vdW-DF2's tests of this slab with Cl, CO and an adatom, a finer k-mesh than the energies' moved an energy of adsorption by up to 0.02 eV (1.3%), a wider cell (where the site was the same) by 0.02 eV (1.4%), and more held layers by 0.09 eV (6.0%), where the percentages are of those energies' mean size. The film is taken to be this form of the crystal, though it may grow in another, or be amorphous. The clean slab has no moment in rev-vdW-DF2, but r²SCAN+rVV10 has a magnetic state that is 5 meV an atom lower, which isn't used.", "method": "Plane-wave PAW DFT in our DFT code. rev-vdW-DF2 made the structures and vibrations, from starts that learned potentials proposed, and r²SCAN+rVV10, optB88-vdW and RPBE are single points on those structures. optB88-vdW is close kin to rev-vdW-DF2, so their agreement shows little. RPBE has no dispersion, so it binds large fragments too weakly, to the slab and to each other. A star marks what is adsorbed. Energies are electronic, with no zero-point energy unless they say so. PET-MAD ran with D3 dispersion. The slab is Al48Ti36, with its lowest 48 atoms held, in a cell of 1.37 nm² by 25 Å, with a dipole correction. Its k-mesh is 2×2 shifted for structures and 3×3 for energies, which are extrapolated from a Gaussian smearing of 0.2 eV. Each energy had a search for lower electronic states. rev-vdW-DF2's also tested for a magnet, and the other methods have spin only where it found one. In a bond or a structure the slab's atoms are marked (s) and the layer's (l), and z is from the slab's highest atom under the layer alone. Atoms count as bonded within 1.22 times the sum of their covalent radii plus 0.1 Å, and hollows of different stacking aren't told apart. Wavenumbers are with the slab held still, so by the reduced mass the stretch of a bond to one of its atoms is too low, by up to about half where that atom is much the lighter. The layer is held still too, so the stretch of a heavy atom's bond to one of its light atoms can be several times too low. The layer's copies are spectators, and whatever the equation names is added to them. Every structure has that same count, which stay whole on the slab but are arranged anew, and its energy is taken against the layer alone, as its own search arranged it, which needn't be the lowest way. What is added can squeeze the spectators into the rest of a small cell, which can cost more than on a wide face at this coverage. Only a metal atom that is added, bare or in a complex, may bond to spectators, and not if one of its ligands is their like. Any other bond to one counts as another species, and so as another step. Whether such a layer would form, or last at a process's temperature, isn't tested here. Each reactant and product is at its lowest found, in a cell of its own with the whole layer. But TiI4* was sought by landing the free molecule, so a lower form may lie behind a barrier. A path may pass through such a form, and the values still count from the given one.", "the_layer_alone_in_rev-vdW-DF2": {"copies_by_their_bonds": {"H to 1 Al and 2 Ti": 12}}, "search": "The learned potential PET-MAD began 18 scans and 40 guesses with the bonds half made, tried tops in 64 further arrangements of the spectators, and refined the lowest. DFT tried 3 of its lowest paths, and a lower one may exist. Moves between sites, of the spectators too, are taken to be faster than the step.", "known_errors": ["Against 15 barriers of small molecules on Ru, Rh, Ir and NiAl, derived from measurements (three are those of functionals that match molecular beams, one of them RPBE), the mean absolute error was 0.41 eV (46% of the mean size) in rev-vdW-DF2, 0.50 (55%) in r²SCAN+rVV10, 0.35 (39%) in optB88-vdW and 0.16 (18%) in RPBE. On average rev-vdW-DF2 put the 7 from the gas 0.56 eV (77%) too low, the 5 splittings on the surface 0.29 eV (31%) too low and the 3 recombinations 0.28 eV (22%) too high. In rev-vdW-DF2, 29 differences between them of over 0.2 eV (0.87 on average) were 58% off, and 86% had the right sign. So rev-vdW-DF2 missed our pass mark (0.2 eV and 25%, with differences under 50% off and 85% right in sign). RPBE met it. Trends between faces are barely tested. No measured case had a halogen, a precursor or a large ligand, or was on Mo or a silicide.", "In all 26 whole reactions that were checked against tabulated enthalpies (of metal halides, carbonyls and RuO₄), all four methods put the way from the gaseous precursor to the film too far uphill, by a mean 1.6 to 1.9 eV a molecule (47% to 57% of the mean size). Their spread doesn't show this error, and how it's shared among the steps is unknown.", "That check is of clean faces. Among spectators only two values were checked, water's binding among O on Ru and CO's barrier to burning among O on Rh (with 0.44 of a layer, against the measured 0.5), and the mean absolute error was 0.18 eV (20% of the mean size) in rev-vdW-DF2, 0.33 (37%) in r²SCAN+rVV10, 0.18 (21%) in optB88-vdW and 0.27 (30%) in RPBE. These are too few for a pass.", "A lower arrangement may exist. A fragment that is no step's reactant has seldom had such a start.", "Of 161 random states and tops on covered faces, a search twice as long from another seed found one lower by over 0.1 eV for 29 (18%), by 1.12 eV at most, and only a higher one for 25. It found one for 1 of the 2 that had none.", "In 14 random cases with no spin in the narrower cells, VASP's r²SCAN+rVV10 gave the saddles' heights over their two ends within 0.008 eV of this program's on average (1.0% of their mean size), and 0.04 eV at worst."], "outcome": "The top is a saddle that was converged on DFT's forces, with a negative curvature along its mode. DFT relaxations from its two sides gave the structures before and after it. Those could stop at 0.05 eV/Å, so either may be a shelf and no true minimum.", "top_above_the_reactants_eV": {"covered": {"rev-vdW-DF2": 0.21, "r²SCAN+rVV10": 0.25, "optB88-vdW": 0.16, "RPBE": 0.14, "range": "0.11 eV, 58% of their mean size (0.09 eV without RPBE)"}, "clean": {"rev-vdW-DF2": 0.13, "r²SCAN+rVV10": 0.11, "optB88-vdW": 0.17, "RPBE": 0.22}}, "top_above_the_free_molecule_eV": {"covered": {"rev-vdW-DF2": -2.41, "r²SCAN+rVV10": -2.45, "optB88-vdW": -2.63, "RPBE": -1.4, "range": "1.23 eV, 55% of their mean size (0.22 eV without RPBE)", "signs": "agree"}, "clean": {"rev-vdW-DF2": -0.86, "r²SCAN+rVV10": -0.84, "optB88-vdW": -0.95, "RPBE": 0.05}}, "rise_of_the_top_from_the_clean_face_eV": {"rev-vdW-DF2": -1.55, "r²SCAN+rVV10": -1.61, "optB88-vdW": -1.68, "RPBE": -1.45, "range": "0.23 eV, 15% of their mean size (0.13 eV without RPBE)", "signs": "agree"}, "entrance": "PET-MAD pressed the molecule through the layer onto the slab and lifted it off in several ways, and DFT relaxed only the highest point of the lowest one or two, with the height of its centre held and springs that keep its bonds from stretching far, which can raise it. A point whose layer then moved by over 0.8 Å is passed over, so the easiest way in may be lower. It lay 2.9 Å from the slab, and at -1.03 eV against the free molecule in rev-vdW-DF2. So no clear barrier over the gas was seen, but the potential may hide one further in. In rev-vdW-DF2 it takes 0.8 eV/Å to hold it there, so it's on a steep slope, and the top lies elsewhere. The layer moved by up to 0.3 Å in that relaxation, so a point further in may lie higher.", "rates": {"about": "By transition-state theory, at kT/h over the highest in free energy of the top and the two sides, with no tunnelling, diffusion or count of equivalent paths. Where two fragments meet, a constant is per site, and is to be multiplied by both coverages. The adsorbate's atoms vibrate harmonically on a rigid slab, with imaginary modes and those under 50 cm⁻¹ raised to that, which understates the entropy of what is loosely bound. They leave out the layer's own vibrations and the entropy of its arrangements. The products apart have no energy here, so no rise to them is counted.", "°C": [200, 300, 400], "forward": {"rev-vdW-DF2_zero_point_change_to_the_top_eV": 0.0, "rev-vdW-DF2_prefactor_over_the_top_at_300_°C_per_s": "1.9e+12", "log10_rate_constant_per_s": {"rev-vdW-DF2": [10.0, 10.4, 10.7], "r²SCAN+rVV10": [9.6, 10.1, 10.4], "optB88-vdW": [10.6, 10.9, 11.1], "RPBE": [10.8, 11.1, 11.3], "range": [1.2, 1.0, 0.9], "range_without_RPBE": [1.0, 0.8, 0.7]}}, "from_the_gas": {"about": "Of an ideal gas that is trapped at every collision, and then either leaves or takes this step, on 15 sites a nm². It assumes a free way to where the path begins, which may be a ready hole in the layer, so the real chance may be orders of magnitude lower.", "collisions_per_site_and_s_at_10_Pa": [3400.0, 3100.0, 2900.0], "log10_chance_per_collision_if_the_way_in_is_free": {"rev-vdW-DF2": [0.0, 0.0, 0.0], "r²SCAN+rVV10": [0.0, 0.0, 0.0], "optB88-vdW": [0.0, 0.0, 0.0], "RPBE": [0.0, 0.0, 0.0], "range": [0.0, 0.0, 0.0], "range_without_RPBE": [0.0, 0.0, 0.0]}}}, "in_rev-vdW-DF2": {"apart": {"TiI4*": "Ti to 2 Al and 1 Ti; I to 1 Al (×4)"}, "along_the_path": {"before": {"eV_against_the_top_on_the_structures_mesh": -0.03, "parting_Ti1–I3_Å": 3.04, "bonded": "Ti to 4 Al and 1 Ti; I to 1 Al (×3); I to 2 Al"}, "top": {"eV_against_the_top_on_the_structures_mesh": 0.0, "parting_Ti1–I3_Å": 3.54, "bonded": "Ti to 4 Al and 1 Ti; I to 1 Al (×3); I to 2 Al"}, "after": {"eV_against_the_top_on_the_structures_mesh": -0.06, "parting_Ti1–I3_Å": 4.32, "bonded": "Ti to 4 Al and 1 Ti; I to 1 Al (×2); I to 2 Al (×2)"}}, "at_the_top": {"bonds_to_the_slab_Å": {"Ti1–Ti(s)": [2.81], "Ti1–Al(s)": [2.88, 2.89, 2.92, 2.94], "I2–Al(s)": [2.78], "I3–Al(s)": [2.82, 2.85], "I4–Al(s)": [2.75], "I5–Al(s)": [2.77]}, "own_bonds_Å": {"Ti1–I2": 2.79, "Ti1–I4": 2.89, "Ti1–I5": 2.81}, "bader_charge_e": -1.44, "bader_charges_e": {"Ti1": 1.07, "I2": -0.61, "I3": -0.65, "I4": -0.62, "I5": -0.63}, "work_function_eV": {"the_layer_alone": 3.82, "with_it": 4.69}, "moment_of_the_cell_μB": 0.78, "wavenumbers_cm-1": "18i 22 31 40 58 62 67 76 85 90 97 100 146 183 229", "to_the_nearest_spectators_Å": ["I5–H(l) 3.34", "I3–H(l) 3.39", "I2–H(l) 3.44"], "structure_Å": "Ti1 0.00 0.00 1.68; I2 1.84 -1.73 2.87; I3 -2.09 -2.72 2.55; I4 1.65 2.11 2.77; I5 -2.17 1.30 2.90; Ti(s) -0.03 0.04 -1.13; Al(s) -2.00 -1.36 0.05; Al(s) 1.91 -1.49 0.10; Al(s) -1.99 1.54 0.15; Al(s) 1.92 1.47 0.11; Al(s) -2.11 -4.15 0.12; H(l) -3.86 1.45 0.03; H(l) -3.87 -1.33 0.02; H(l) 3.77 -1.38 0.04"}}, "notes": ["TiI4* is bound differently on the clean face (I to 1 Al (×3)), so the two faces' values are of unlike states.", "On the clean face, the reactants are still whole on both sides of the saddle, so it only changes how they're bound. ", "The two faces' tops are bound in unlike ways, so their difference includes a change of path."], "doubts": ["Some of these results are doubtful; see the notes after them."], "notes_on_the_results": {"doubts": ["TiI4* has a moment, but r²SCAN+rVV10 would make the whole slab a magnet. So that method ran without spin, and its energy includes rev-vdW-DF2's change with spin, of -0.13 eV.", "TiI4* on the clean face has a moment, but r²SCAN+rVV10 would make the whole slab a magnet. So that method ran without spin, and its energy includes rev-vdW-DF2's change with spin, of -0.06 eV.", "TiI4* on the clean face has a moment in RPBE that differs from rev-vdW-DF2's by over 2 μB, so that energy may include the slab's own magnetism.", "The top has a moment, but r²SCAN+rVV10 would make the whole slab a magnet. So that method ran without spin, and its energy includes rev-vdW-DF2's change with spin, of -0.04 eV.", "The clean face's top has a moment, but r²SCAN+rVV10 would make the whole slab a magnet. So that method ran without spin, and its energy includes rev-vdW-DF2's change with spin, of -0.08 eV.", "The clean face's top has a moment in RPBE that differs from rev-vdW-DF2's by over 2 μB, so that energy may include the slab's own magnetism."]}, "run_times": ["a search for a fragment's layers with the learned potential PET-MAD (116 atoms): 2,488 s on 16 vCPUs (AMD EPYC).", "anneals by molecular dynamics, and relaxations with a learned potential, and not DFT (96 atoms): 141 s on one shared H100.", "relaxations with a learned potential, and not DFT (96 atoms): 1 s on one shared H100.", "rev-vdW-DF2 relaxation of a slab in our DFT code, 5 runs (96 atoms): 57 to 86 s each on 16 vCPUs (AMD EPYC, Intel Xeon).", "rev-vdW-DF2 single point on a slab in our DFT code, with a search for lower electronic states, 4 runs (96 to 101 atoms): 23 to 331 s each on 16 vCPUs (AMD EPYC).", "a search for a fragment's poses with the learned potential PET-MAD (89 atoms): 401 s on 16 vCPUs (AMD EPYC).", "a search for a step's saddles with the learned potential PET-MAD, 2 runs (89 to 101 atoms): 650 to 1,313 s each on 16 vCPUs (AMD EPYC).", "a search for a fragment's poses among spectators with the learned potential PET-MAD (101 atoms): 958 s on 16 vCPUs (Intel Xeon).", "rev-vdW-DF2 search for a saddle and its ends in our DFT code, with the learned potential PET-MAD choosing the steps (101 atoms): 2,026 s on 16 vCPUs (AMD EPYC).", "r²SCAN+rVV10 single point on a slab in our DFT code, with a search for lower electronic states, 2 runs (96 to 101 atoms): 142 to 344 s each on 16 vCPUs (AMD EPYC, Intel Xeon).", "optB88-vdW single point on a slab in our DFT code, with a search for lower electronic states (96 atoms): 64 s on 16 vCPUs (Intel Xeon).", "RPBE single point on a slab in our DFT code, with a search for lower electronic states (96 atoms): 41 s on 16 vCPUs (AMD EPYC).", "rev-vdW-DF2 single point on a slab in our DFT code, with a search for lower electronic states (101 atoms): 118 s on 32 vCPUs (AMD EPYC).", "optB88-vdW single point on a slab in our DFT code, with a search for lower electronic states (101 atoms): 201 s on 32 vCPUs (Intel Xeon).", "RPBE single point on a slab in our DFT code, with a search for lower electronic states (101 atoms): 171 s on 32 vCPUs (AMD EPYC).", "rev-vdW-DF2 force constants of an adsorbate by finite differences in our DFT code (101 atoms): 1,883 s on 16 vCPUs (Intel Xeon)."]}